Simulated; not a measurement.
{"property": "how strain changes a hop's barrier", "host": "wurtzite GaN", "formula": "GaN", "defect": "an interstitial H", "symbol": "H_i", "method": "Plane-wave PAW DFT, in a supercell of 156 sites with one k-point away from Γ, Gaussian smearing of 0.01 eV and no symmetry, at 0 K and without vibrations, dispersion or spin–orbit coupling. The starts are the lowest form and the highest saddle of the lowest path for long-range travel that a search with elastic bands had found in r²SCAN, without strain and with an older build. r²SCAN relaxed the atoms to 0.005 eV/Å without strain, and to 0.01 at each strain of the series. The saddle, to twice those forces, came from a minimum-mode search that tested its curvature and order once but not its ends, and was mostly followed by relaxations across that mode and our own Newton steps along it. HSE06 and PBEsol each moved the atoms again, without strain. Each method has its own lattice and elastic constants, and its cutoff's middle is 570 eV in r²SCAN, 510 eV in HSE06 and 510 eV in PBEsol. Each relaxed cell was searched for lower electronic states. A strained one starts from the unstrained structure and magnetic order, so another form may come lower under strain. Dipoles come from the stress less the perfect supercell's, averaged over the defect's own symmetry. Charged formation energies have Kumagai and Oba's correction, with r²SCAN's static permittivity and its slope in the strain. Their dipoles take the band edge's own slope, in place of the program's estimated offset. A barrier is a plain difference of energies.", "known_error": "This kind missed its check against measurements. The main methods missed five measured migration volumes, all small, by 93% of their mean size on average. Only one was in a host with a gap, germanium, where r²SCAN has the right sign but over twice the size. No saddle's anisotropy was checked. A migration volume can depend on the supercell's size, mostly in oxides and Ge. In r²SCAN a larger supercell changed 13 of 77 migration volumes by over 10% and 0.5 Å³, with a median of 19% among those. Ten of them were among the 32 in oxides, and two among the five in Ge.", "definitions": "Strain and stress are positive in tension. The conventional cell's a lies along x and its b in the plane of x and y, and tensors are listed as xx, yy, zz, yz, xz and xy. The elastic dipole is minus the formation energy's slope in the strain, with the atoms' chemical potentials fixed. The relaxation volume is that energy's slope in the pressure, where 1 Å³ is 6.24 meV/GPa. It's the crystal's change of volume at a fixed number of sites. An atom's listed neighbours are only its nearest, and may leave out bonds that are over about a tenth longer. A charged defect's values depend on where its electrons go, and have the Fermi level tied to the valence band's top unless they name the conduction band. Where a strain splits either edge, dipoles and slopes take its mean. The barrier is the saddle's energy over the lowest form's, which needn't lie beside it, and leaves out the defect's formation. The migration dipole is the saddle's less the mean over the lowest form's orientations, and a positive migration volume means that pressure raises the barrier. Under biaxial strain the crystal is a film on the named plane with a free face, and under uniaxial stress a bar along the named direction with free sides, both by linear elasticity. Slopes are for the printed orientation under each equivalent plane or direction. The series takes at each sign the one that lowers the energy most, as if the defect could turn, and does so for the form and the saddle separately, so it gives the easiest copy of this hop, which needn't be enough for long-range travel. The barrier's slopes hold only while a strain splits the lowest form's orientations by less than kT.", "notes": ["Another form lay within 0.15 eV of the lowest, and could fall below it under strain.", "Another path's top lay within 0.15 eV of this saddle, and could come lower under strain.", "This charge needn't be the stable one at a given Fermi level.", "Without strain, one such path runs only within one plane, or any equivalent one, and the search found none as low that spreads further."], "host_crystal": {"space_group": "P6_3mc", "a_b_c_Å": {"r²SCAN": [3.184, 3.184, 5.184], "HSE06": [3.185, 3.185, 5.178], "PBEsol": [3.183, 3.183, 5.185]}, "volume_per_atom_Å3": {"r²SCAN": 11.38, "HSE06": 11.37, "PBEsol": 11.37}, "bulk_modulus_GPa": {"r²SCAN": 196, "HSE06": 199, "PBEsol": 189}, "elastic_constants_in_r²SCAN_GPa": {"C11": 362, "C12": 133, "C13": 94, "C33": 400, "C44": 98, "C66": 115}, "band_gap_eV": {"r²SCAN": 2.37, "HSE06": 3.22, "PBEsol": 1.89}, "gap_under_pressure_meV_per_GPa": {"r²SCAN": 35.7, "HSE06": 38.6, "PBEsol": 34.9}}, "lowest_form": {"charge": 1, "net_spin_μB": 0, "structure_in_r²SCAN": {"point_group_within_0.1_Å": "3m", "in_words": "One H lies between the sites, with 1 N at 1.01 Å. The host's other largest moves are Ga by 0.71 Å.", "nearest_atoms_Å": ["H 0.00 0.00 0.00", "N -0.01 -0.01 1.01", "Ga -0.02 -0.01 -1.91"]}, "Bader_charges_and_volumes_in_r²SCAN": "H +0.25 e and 2.9 Å³; the perfect host's Ga +1.67 e and 9.2 Å³; the perfect host's N -1.67 e and 13.6 Å³", "elastic_dipole_eV": {"r²SCAN": [8.3, 8.3, 9.6, 0.0, 0.0, 0.0], "HSE06": [8.1, 8.1, 9.6, 0.0, 0.0, 0.0], "PBEsol": [8.2, 8.2, 9.2, 0.0, 0.0, 0.0]}, "relaxation_volume_Å3": {"r²SCAN": 7.1, "HSE06": 6.9, "PBEsol": 7.3}, "relaxation_volume_with_the_Fermi_level_at_the_conduction_band_Å3": {"r²SCAN": 12.8, "HSE06": 13.1, "PBEsol": 12.9}}, "saddle": {"charge": 1, "net_spin_μB": 0, "structure_in_r²SCAN": {"point_group_within_0.1_Å": "m", "in_words": "One H lies between the sites, with 2 N at 1.41 Å and 1 Ga at 1.77 Å.", "nearest_atoms_Å": ["H 0.00 0.00 0.00", "N -0.90 1.07 0.17", "N 0.48 -1.31 0.17", "Ga -1.26 -0.73 1.01"]}, "Bader_charges_and_volumes_in_r²SCAN": "H +0.39 e and 2.0 Å³", "elastic_dipole_eV": {"r²SCAN": [5.5, 0.1, 4.7, 0.0, 0.0, 4.6], "HSE06": [5.0, -0.5, 4.5, 0.0, 0.0, 4.8], "PBEsol": [5.3, 0.3, 4.4, 0.0, 0.1, 4.3]}, "relaxation_volume_Å3": {"r²SCAN": 2.8, "HSE06": 2.4, "PBEsol": 2.8}, "relaxation_volume_with_the_Fermi_level_at_the_conduction_band_Å3": {"r²SCAN": 8.5, "HSE06": 8.6, "PBEsol": 8.4}}, "hop": {"largest_moves_between_its_ends": "H by (-1.1, 2.0, 0.6) Å", "barrier_eV": {"r²SCAN": 1.01, "HSE06": 1.06, "PBEsol": 0.8}, "migration_dipole_eV": {"r²SCAN": [-2.8, -8.2, -5.0, 0.0, 0.0, 4.6], "HSE06": [-3.0, -8.6, -5.0, 0.0, 0.0, 4.8], "PBEsol": [-3.0, -8.0, -4.7, 0.0, 0.1, 4.3]}, "migration_volume_Å3": {"r²SCAN": -4.3, "HSE06": -4.5, "PBEsol": -4.4}, "slopes_of_the_barrier": {"meV_per_%_of_biaxial_strain": {"(0 0 1)": {"r²SCAN": 87, "HSE06": 92, "PBEsol": 87}}, "meV_per_%_of_strain_under_uniaxial_stress": {"[1 0 0], [1 1 0]": {"r²SCAN": -6, "HSE06": -5, "PBEsol": -4}, "[0 1 0]": {"r²SCAN": 100, "HSE06": 104, "PBEsol": 96}}}, "classical_rates_with_an_assumed_prefactor_of_1e13_per_s": {"at_400_°C": {"log10_of_hops_per_s": {"r²SCAN": 5.4, "HSE06": 5.1, "PBEsol": 7.0}, "factor_at_1_GPa_of_pressure": {"r²SCAN": 1.6, "HSE06": 1.6, "PBEsol": 1.6}, "range_of_the_methods_in_decades": 1.9}, "at_1000_°C": {"log10_of_hops_per_s": {"r²SCAN": 9.0, "HSE06": 8.8, "PBEsol": 9.8}, "factor_at_1_GPa_of_pressure": {"r²SCAN": 1.3, "HSE06": 1.3, "PBEsol": 1.3}, "range_of_the_methods_in_decades": 1.0}}}, "agreement_of_the_methods": "Each of the defect's volumes and slopes has 3 methods. Of the 7 that aren't close to zero, they agree on every sign, and their range is a median 5% of the largest size.", "series_in_r²SCAN": {"hydrostatic_pressure": {"volume_change_%": [-1.5, 0.0, 1.5], "pressure_GPa": [3.05, 0.0, -2.84], "lowest_form": {"mean_distance_from_H_to_its_1_nearest_N_Å": [1.007, 1.008, 1.01]}, "saddle": {"mean_distance_from_H_to_its_2_nearest_N_Å": [1.404, 1.409, 1.413]}, "barrier_eV": [0.928, 1.01, 1.088]}, "biaxial_strain_on_(0 0 1)": {"strain_%": [-2.0, -1.0, 0.0, 1.0, 2.0], "stress_GPa": [-9.67, -4.67, 0.0, 4.32, 8.31], "volume_change_per_unit_strain": 1.53, "lowest_form": {"mean_distance_from_H_to_its_1_nearest_N_Å": [1.007, 1.008, 1.008, 1.009, 1.01]}, "saddle": {"mean_distance_from_H_to_its_2_nearest_N_Å": [1.389, 1.399, 1.409, 1.418, 1.424]}, "barrier_eV": [0.819, 0.919, 1.01, 1.092, 1.166]}, "uniaxial_stress_along_[1 0 0]_unless_another_is_named": {"strain_%": [-1.0, 0.0, 1.0], "stress_GPa": [-3.1, 0.0, 2.98], "volume_change_per_unit_strain": 0.52, "lowest_form": {"mean_distance_from_H_to_its_1_nearest_N_Å": [1.008, 1.008, 1.009]}, "saddle": {"direction": ["[0 1 0]", null, "[1 0 0]"], "mean_distance_from_H_to_its_2_nearest_N_Å": [1.398, 1.409, 1.408]}, "barrier_eV": [0.909, 1.01, 1.004]}}, "run_times": ["r²SCAN relaxation and search for lower states of the perfect supercell, in the DFT code (156 atoms): 181 s on 8 vCPUs (AMD EPYC).", "r²SCAN relaxation and search for lower states, in the DFT code (157 atoms): 131 s on 8 vCPUs (AMD EPYC).", "r²SCAN relaxations and searches for lower states under strain of the perfect supercell, in the DFT code, 4 runs (156 atoms): 207 to 513 s each on 8 vCPUs (AMD EPYC).", "r²SCAN relaxations and searches for lower states under strain, in the DFT code (157 atoms): 875 s on 8 vCPUs (AMD EPYC).", "r²SCAN saddle search and search for lower states, in the DFT code (157 atoms): 631 s on 8 vCPUs (AMD EPYC).", "r²SCAN saddle searches and searches for lower states under strain, in the DFT code (157 atoms): 1,187 s on 8 vCPUs (AMD EPYC).", "HSE06 relaxation and search for lower states of the perfect supercell, in the DFT code (156 atoms): 30 s on one H200.", "HSE06 relaxation and search for lower states, in the DFT code (157 atoms): 44 s on one H200.", "HSE06 saddle search and search for lower states, in the DFT code (157 atoms): 27 s on one H200.", "PBEsol relaxation and search for lower states of the perfect supercell, in the DFT code (156 atoms): 77 s on 8 vCPUs (AMD EPYC).", "PBEsol relaxation and search for lower states, in the DFT code (157 atoms): 81 s on 8 vCPUs (AMD EPYC).", "PBEsol saddle search and search for lower states, in the DFT code (157 atoms): 76 s on 8 vCPUs (AMD EPYC)."]}